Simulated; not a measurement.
{"series": "Permittivity and gap: perovskite SrTiO₃ with 3 Ba for Sr in 4 formula units, in the lowest arrangement found, as a (hkl) film at 0% biaxial strain", "what_changes": "the film's plane", "about": "These values are gathered from the members' own records, and the series may have further members that aren't given here. A pair of members is compared in the methods that have both. The methods disagree on it if two put it in opposite orders, each by more than any stated margin, and it's otherwise too close to tell if one is within that margin. Signs are counted likewise. A percentage is null where the mean size is within the margin. Agreement between methods doesn't show that they're right.", "quantities": [{"quantity": "1000 over the static permittivity normal to the film", "methods_and_checks": ["DFT in VASP at 0 K, in small ordered cells, from structures that the learned potential PET-MAD proposed. Each functional has its own relaxations. A ferroelectric cell's permittivity is that of one frozen domain. So a dopant or strain that makes it more polar can lower it here, and yet raise it at room temperature, by bringing the Curie point nearer. No such permittivity has a check against measurements. Of the checks against measurements that bear on such cells, r²SCAN+rVV10 passed 2 and missed 4, as the members' records say. It missed the check of changes with doping and alloying. A doped cell is one arrangement in one shape of cell, either of which can decide the sign of a change. Undoped SrTiO₃ is slightly ferroelectric here in r²SCAN+rVV10 and PBEsol, but not in the LDA, so a change that undoes this can raise its permittivity. The real crystal isn't polar even when cold, because of its ions' quantum motion, which is left out here."], "members": [{"member": "(001)", "note": "By formal charges, its ions' shifts give a polarisation in µC/cm² of 21 in r²SCAN+rVV10, 20.9 in PBEsol and 15.2 in the LDA. Its own record lists a doubt.", "r²SCAN+rVV10": 14.2, "PBEsol": 12.7, "LDA": 6.3}, {"member": "(110)", "note": "By formal charges, its ions' shifts give a polarisation in µC/cm² of 21.4 in r²SCAN+rVV10, 21.2 in PBEsol and 15.6 in the LDA. Its own record lists a doubt.", "r²SCAN+rVV10": 19.3, "PBEsol": 17.1, "LDA": 9.8}, {"member": "(111)", "note": "By formal charges, its ions' shifts give a polarisation in µC/cm² of 21.1 in r²SCAN+rVV10, 21 in PBEsol and 15.5 in the LDA. Its own record lists a doubt.", "r²SCAN+rVV10": 12.1, "PBEsol": 11.0, "LDA": 6.4}], "agreement": {"margin": 0.3, "all methods": {"on_each_member's_sign": {"agree": 3, "disagree": 0}, "on_each_pair's_order": {"agree": 2, "disagree": 0, "too_close_to_tell": 1}}, "PBEsol against r²SCAN+rVV10": {"on_each_member's_sign": {"agree": 3, "disagree": 0}, "on_each_pair's_order": {"agree": 3, "disagree": 0}, "mean_difference": -1.6, "mean_absolute_difference_as_percent_of_the_mean_size": 10.5, "mean_absolute_difference_in_changes_between_members_as_percent_of_their_mean_size": 15.3}, "LDA against r²SCAN+rVV10": {"on_each_member's_sign": {"agree": 3, "disagree": 0}, "on_each_pair's_order": {"agree": 2, "disagree": 0, "too_close_to_tell": 1}, "mean_difference": -7.7, "mean_absolute_difference_as_percent_of_the_mean_size": 50.7, "mean_absolute_difference_in_changes_between_members_as_percent_of_their_mean_size": 52.8}}}, {"quantity": "1000 over the mean static permittivity", "methods_and_checks": ["DFT in VASP at 0 K, in small ordered cells, from structures that the learned potential PET-MAD proposed. Each functional has its own relaxations. A ferroelectric cell's permittivity is that of one frozen domain. So a dopant or strain that makes it more polar can lower it here, and yet raise it at room temperature, by bringing the Curie point nearer. No such permittivity has a check against measurements. Of the checks against measurements that bear on such cells, r²SCAN+rVV10 passed 2 and missed 4, as the members' records say. It missed the check of changes with doping and alloying. A doped cell is one arrangement in one shape of cell, either of which can decide the sign of a change. Undoped SrTiO₃ is slightly ferroelectric here in r²SCAN+rVV10 and PBEsol, but not in the LDA, so a change that undoes this can raise its permittivity. The real crystal isn't polar even when cold, because of its ions' quantum motion, which is left out here."], "members": [{"member": "(001)", "note": "By formal charges, its ions' shifts give a polarisation in µC/cm² of 21 in r²SCAN+rVV10, 20.9 in PBEsol and 15.2 in the LDA. Its own record lists a doubt.", "r²SCAN+rVV10": 14.2, "PBEsol": 12.7, "LDA": 6.8}, {"member": "(110)", "note": "By formal charges, its ions' shifts give a polarisation in µC/cm² of 21.4 in r²SCAN+rVV10, 21.2 in PBEsol and 15.6 in the LDA. Its own record lists a doubt.", "r²SCAN+rVV10": 14.9, "PBEsol": 13.3, "LDA": 7.6}, {"member": "(111)", "note": "By formal charges, its ions' shifts give a polarisation in µC/cm² of 21.1 in r²SCAN+rVV10, 21 in PBEsol and 15.5 in the LDA. Its own record lists a doubt.", "r²SCAN+rVV10": 14.1, "PBEsol": 12.7, "LDA": 7.3}], "agreement": {"margin": 0.3, "all methods": {"on_each_member's_sign": {"agree": 3, "disagree": 0}, "on_each_pair's_order": {"agree": 1, "disagree": 0, "too_close_to_tell": 2}}, "PBEsol against r²SCAN+rVV10": {"on_each_member's_sign": {"agree": 3, "disagree": 0}, "on_each_pair's_order": {"agree": 2, "disagree": 0, "too_close_to_tell": 1}, "mean_difference": -1.5, "mean_absolute_difference_as_percent_of_the_mean_size": 10.4, "mean_absolute_difference_in_changes_between_members_as_percent_of_their_mean_size": 25.0}, "LDA against r²SCAN+rVV10": {"on_each_member's_sign": {"agree": 3, "disagree": 0}, "on_each_pair's_order": {"agree": 1, "disagree": 0, "too_close_to_tell": 2}, "mean_difference": -7.17, "mean_absolute_difference_as_percent_of_the_mean_size": 49.8, "mean_absolute_difference_in_changes_between_members_as_percent_of_their_mean_size": 75.0}}}, {"quantity": "the permittivity between fields of ±1 MV/cm normal to the film", "methods_and_checks": ["DFT in VASP at 0 K, in small ordered cells, from structures that the learned potential PET-MAD proposed. Each functional has its own relaxations. Of the checks against measurements that bear on such cells, r²SCAN+rVV10 passed none and missed 1, as the members' records say. A doped cell is one arrangement in one shape of cell, either of which can decide the sign of a change."], "members": [{"member": "(001)", "note": "The field switches it in every functional. Its own record lists a doubt.", "r²SCAN+rVV10": 277.0, "PBEsol": 280.0, "LDA": 250.0}, {"member": "(110)", "note": "The field switches it in the LDA. Its own record lists a doubt.", "r²SCAN+rVV10": 54.7, "PBEsol": 63.1, "LDA": 314.0}, {"member": "(111)", "note": "The field switches it in every functional. Its own record lists a doubt.", "r²SCAN+rVV10": 181.0, "PBEsol": 186.0, "LDA": 363.0}], "agreement": {"margin": 7.5, "all methods": {"on_each_member's_sign": {"agree": 3, "disagree": 0}, "on_each_pair's_order": {"agree": 1, "disagree": 2}}, "PBEsol against r²SCAN+rVV10": {"on_each_member's_sign": {"agree": 3, "disagree": 0}, "on_each_pair's_order": {"agree": 3, "disagree": 0}, "mean_difference": 5.47, "mean_absolute_difference_as_percent_of_the_mean_size": 3.2, "mean_absolute_difference_in_changes_between_members_as_percent_of_their_mean_size": 2.4}, "LDA against r²SCAN+rVV10": {"on_each_member's_sign": {"agree": 3, "disagree": 0}, "on_each_pair's_order": {"agree": 1, "disagree": 2}, "mean_difference": 138.0, "mean_absolute_difference_as_percent_of_the_mean_size": 91.3, "mean_absolute_difference_in_changes_between_members_as_percent_of_their_mean_size": 128.8}}}, {"quantity": "the gap, in eV", "methods_and_checks": ["DFT in VASP at 0 K, in small ordered cells, from structures that the learned potential PET-MAD proposed. Each functional has its own relaxations, but for the hybrids and any G₀W₀, which are on the r²SCAN+rVV10 structures. Of the checks against measurements that bear on such cells, HSE06 passed 1 and missed none, as the members' records say. A doped cell is one arrangement in one shape of cell, either of which can decide the sign of a change."], "members": [{"member": "(001)", "note": "Its own record lists a doubt.", "r²SCAN+rVV10": 2.63, "PBEsol": 2.22, "LDA": 2.03, "HSE06": 3.74, "dielectric-dependent hybrid": 3.73}, {"member": "(110)", "note": "Its own record lists a doubt.", "r²SCAN+rVV10": 2.64, "PBEsol": 2.22, "LDA": 2.04, "HSE06": 3.75, "dielectric-dependent hybrid": 3.75}, {"member": "(111)", "note": "Its own record lists a doubt.", "r²SCAN+rVV10": 2.6, "PBEsol": 2.19, "LDA": 2.02, "HSE06": 3.71, "dielectric-dependent hybrid": 3.71}], "agreement": {"margin": 0.02, "all methods": {"on_each_member's_sign": {"agree": 3, "disagree": 0}, "on_each_pair's_order": {"agree": 0, "disagree": 0, "too_close_to_tell": 3}}, "PBEsol against r²SCAN+rVV10": {"on_each_member's_sign": {"agree": 3, "disagree": 0}, "on_each_pair's_order": {"agree": 2, "disagree": 0, "too_close_to_tell": 1}, "mean_difference": -0.413, "mean_absolute_difference_as_percent_of_the_mean_size": 15.8, "mean_absolute_difference_in_changes_between_members_as_percent_of_their_mean_size": 25.0}, "LDA against r²SCAN+rVV10": {"on_each_member's_sign": {"agree": 3, "disagree": 0}, "on_each_pair's_order": {"agree": 0, "disagree": 0, "too_close_to_tell": 3}, "mean_difference": -0.593, "mean_absolute_difference_as_percent_of_the_mean_size": 22.6, "mean_absolute_difference_in_changes_between_members_as_percent_of_their_mean_size": 50.0}, "HSE06 against r²SCAN+rVV10": {"on_each_member's_sign": {"agree": 3, "disagree": 0}, "on_each_pair's_order": {"agree": 2, "disagree": 0, "too_close_to_tell": 1}, "mean_difference": 1.11, "mean_absolute_difference_as_percent_of_the_mean_size": 42.3, "mean_absolute_difference_in_changes_between_members_as_percent_of_their_mean_size": 0.0}, "dielectric-dependent hybrid against r²SCAN+rVV10": {"on_each_member's_sign": {"agree": 3, "disagree": 0}, "on_each_pair's_order": {"agree": 1, "disagree": 0, "too_close_to_tell": 2}, "mean_difference": 1.11, "mean_absolute_difference_as_percent_of_the_mean_size": 42.2, "mean_absolute_difference_in_changes_between_members_as_percent_of_their_mean_size": 25.0}}}]}